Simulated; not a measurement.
{"formula": "Cs2PbFeCl6", "space_group": "Immm", "property": "band gap", "method": {"name": "HSE06, without phonons or spin–orbit coupling, but for the values that name the coupling", "program": "dft", "known_error": "In our tests on 44 magnetic insulators of 3d metals, HSE06 missed the measured gap, mostly an edge of absorption, by 0.7 eV on average, and was usually too wide."}, "notes": ["Whether the gap is direct is judged in the zone of the magnetic cell, which is twice as large as the crystal's primitive cell and folds its bands.", "Excitations within a partly filled d shell can absorb light far below this gap.", "That is with the moments along c, and is only an estimate, since a magnet's band edges may be other states in the two methods.", "The remaining notes are on the crystal's structure and ground state.", "r²SCAN+U+rVV10 can choose the wrong magnetic order, or give one to a crystal that really has none.", "With a U, an order of the d orbitals can distort a crystal far more than it really does."], "values": {"band_gap_eV": 3.57, "gap_type": "indirect", "least_direct_gap_eV": 3.61, "band_gap_with_spin_orbit_eV": 3.39, "sizes_of_the_largest_moments_within_atomic_spheres_μB": {"Fe": 3.6}}, "structure": {"cell": {"a": 7.461, "b": 7.512, "c": 10.637}, "sites": [["Cs", "4i", 0, 0, 0.251], ["Pb", "2b", 0, 0.5, 0.5], ["Fe", "2d", 0.5, 0, 0.5], ["Cl", "4j", 0.5, 0, 0.2651], ["Cl", "8n", 0.2326, 0.2664, 0]], "relaxed_in": "r²SCAN+U+rVV10 (U = 2.5 eV on Fe)", "starting_structure": "a calculated one from the Open Quantum Materials Database"}, "ground_state": {"method": "r²SCAN+U+rVV10", "program": "dft", "energy_above_hull_meV_per_atom": 15, "band_gap_eV": 2.98, "band_gap_with_spin_orbit_eV": 2.81, "magnetic_order": "antiferromagnetic"}, "notes_on_the_results": {"notes": ["The gap with spin–orbit coupling is HSE06's, less the 0.18 eV that the coupling takes from the gap in r²SCAN+U+rVV10 on this structure.", "The remaining notes are on the crystal's structure and ground state.", "The crystal's structure is within 0.1 Å of space group Fm-3m.", "The crystal's relaxation began in space group Fm-3m with 10 atoms in the primitive cell, and didn't keep that symmetry."]}, "run_times": {"this_property": ["HSE06 single point with band energies (20 atoms, 15 k-points, bands at 7 k-points, spin-polarised): 67 s on 16 vCPUs (Intel Xeon)."]}}